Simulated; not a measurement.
{"formula": "CoGaGe", "space_group": "F-43m", "property": "optical response and colour of a metal", "method": {"name": "r²SCAN", "program": "dft", "known_error": "In our tests on 21 metals, its reflectance near 633 nm missed the measured one by 4 percentage points in the median, but by 19 to 28 in copper, TiN and AuAl₂, and in an earlier test by 38 in VN."}, "notes": ["The spectrum is that of independent particles, without local fields or spin–orbit coupling. The free electrons' damping isn't calculated, but taken as 0.1 eV. The transitions between bands are smeared by 0.1 eV, and their lifetimes, which would smooth peaks and dips, are left out.", "A reflectance is a flat surface's at normal incidence, and the colour is that of its mirror reflection in daylight. They and ε are means over polarisations. The film is free-standing and has that mean ε, and the sunlight is AM1.5G. The sphere is far smaller than the wavelength, and a value for a range is a mean over photon energy. The dip is the lowest clear local minimum from 390 to 750 nm, and its place is only rough.", "The lowest plasmon is taken as the first energy at which ε₁ rises through zero with an ε₂ under 2, or under 5 if that zero is sharp. The strongest peak of energy loss can lie far higher. Over 8 eV ε₁ often grazes zero, so the plasmon can be many eV wide, and another zero could have counted. Its energy hasn't been tested against measurement.", "The remaining notes are on the crystal's structure and ground state.", "r²SCAN puts the magnetic metals Cr, Fe and Co too low in energy beside many of their compounds, so one that has been made can seem unstable, most of all where that element is among its competing phases."], "caution": "The crystal's structure or ground state is in some doubt; see the notes after the results.", "structure": {"cell": {"a": 5.586}, "sites": [["Co", "4a", 0, 0, 0], ["Ga", "4c", 0.25, 0.25, 0.25], ["Ge", "4d", 0.75, 0.75, 0.75]], "relaxed_in": "r²SCAN", "starting_structure": "a calculated one from the Alexandria database"}, "values": {"unscreened_plasma_energy_of_free_electrons_eV": 6.74, "lowest_plasmon_eV": 17.43, "interband_onset_eV": null, "reflectance_percent": {"450 nm": 48, "550 nm": 48, "633 nm": 51, "650 nm": 53}, "permittivity_at_633_nm": {"ε1": -2.6, "ε2": 13}, "dip_in_reflectance": {"wavelength_nm": 580, "reflectance_percent": 43}, "interband_ε2": {"0.5 eV": 46, "0.75 eV": 17, "1 eV": 9.6, "1.25 eV": 16, "1.5 eV": 16, "2 eV": 12, "3 eV": 16, "5 eV": 15}, "plasmonic_quality_−ε1/ε2_at_633_nm": 0.19, "colour_CIELAB": {"L*": 74, "a*": 0, "b*": -1, "C*": 1}, "sunlight_absorbed_by_an_opaque_piece_percent": 38, "daylight_through_a_10_nm_film_percent": 30, "absorption_of_a_small_sphere_in_water_um2_per_um3": {"400 to 700 nm": 16, "700 to 1350 nm": 6.8}, "mean_interband_ε2_from_800_to_2500_nm": 18}, "ground_state": {"method": "r²SCAN", "program": "dft", "energy_above_hull_meV_per_atom": 77, "magnetic_order": "none"}, "notes_on_the_results": {"notes": ["The mean ε₁ first rises through zero at 2.07 eV, but with an ε₂ of 12 that is too damped to count as a plasmon. The lowest zero that is sharp, or has little loss, is the plasmon at 17.43 eV.", "Up to 8 eV, the mean ε₂ of the transitions between bands has 5 peaks, of which the lowest in energy and the most prominent are 17 at 1.4 eV, 17 at 2.9 eV, 15 at 5.0 eV and 15 at 5.9 eV. It is already over 1 at 0.3 eV, the lowest energy that is looked at, so no onset is given. A clear window, in which it stays under 1 just above the plasmon, is looked for only where the plasmon lies under 5 eV.", "Between 0.5 and 5 eV, a small sphere of it in water absorbs with its most prominent peak at 4.16 eV, where its cross-section for each volume is 65 μm² per μm³ and ε is −0.85 + 5.6i. The sphere's plasmon needs ε₁ near −3.5 and a small ε₂.", "The remaining notes are on the crystal's structure and ground state.", "Another structure of this formula, one built by analogy with a form of NaCoGe, in space group P4/nmm, lies 77 meV per atom below the crystal."]}, "run_times": {"this_property": ["r²SCAN single point with independent-particle optics (3 atoms, 11×11×11 k-mesh, 43 bands, k·p interpolation between the k-points): 22 s on 4 vCPUs (AMD EPYC)."]}}